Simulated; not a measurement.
{"formula": "Ca3As2", "space_group": "P-3m1", "property": "infrared spectrum", "method": {"name": "r²SCAN+rVV10, from the harmonic vibrations at Γ and the Born charges, with the response to a field in r²SCAN", "program": "dft", "known_error": "In our tests of r²SCAN on 200 measured infrared and Raman lines of 41 crystals, half of the frequencies were within 1.6% and nine in ten within 7%, soft ones worst, but no intensity was compared with a measurement."}, "notes": ["By symmetry, the optical modes are 2A1g + 2Eg, seen in Raman spectra alone; and 2A2u + 2Eu, seen in infrared spectra alone.", "Only a few kinds of bond are examined in naming a mode's motion, so it may also stretch others.", "The lines are at their harmonic, transverse frequencies. Stability away from Γ wasn't calculated. Intensities are areas, averaged over directions and for a mole of the formula as it's written. A relative one has the largest as 100, and is null where symmetry forbids the line. Brackets give the direction of the field that is absorbed. Only the main shares of the kinetic energy are given.", "The remaining notes are on the crystal's structure and ground state.", "The gap in r²SCAN+rVV10 is typically 20 to 30% too narrow, by our tests."], "caution": "The crystal's structure or ground state is in some doubt; see the notes after the results.", "values": {"infrared_active_lines": 4, "strongest_line_cm-1": 222, "its_intensity_km_per_mol": 657, "total_intensity_km_per_mol": 1603, "highest_polar_longitudinal_frequency_cm-1": 267, "lines": [{"frequency_cm-1": 104, "symmetry": "Eg", "relative_intensity": null, "raman_active": true, "kinetic_energy": "As 75%, Ca 25%"}, {"frequency_cm-1": 134, "symmetry": "A2u (∥ c)", "relative_intensity": 79, "raman_active": false, "kinetic_energy": "Ca 56%, As 44%", "motion": "stretches Ca–As"}, {"frequency_cm-1": 140, "symmetry": "A1g", "relative_intensity": null, "raman_active": true, "kinetic_energy": "As 98%"}, {"frequency_cm-1": 144, "symmetry": "Eu (⊥ c)", "relative_intensity": 65, "raman_active": false, "kinetic_energy": "Ca 88%", "motion": "stretches Ca–As"}, {"frequency_cm-1": 176, "symmetry": "A1g", "relative_intensity": null, "raman_active": true, "kinetic_energy": "Ca 98%"}, {"frequency_cm-1": 204, "symmetry": "A2u (∥ c)", "relative_intensity": 0, "raman_active": false, "kinetic_energy": "Ca 100%"}, {"frequency_cm-1": 222, "symmetry": "Eu (⊥ c)", "relative_intensity": 100, "raman_active": false, "kinetic_energy": "Ca 68%, As 32%", "motion": "stretches Ca–As"}, {"frequency_cm-1": 231, "symmetry": "Eg", "relative_intensity": null, "raman_active": true, "kinetic_energy": "Ca 75%, As 25%", "motion": "stretches Ca–As"}]}, "structure": {"cell": {"a": 4.787, "c": 7.043}, "sites": [["Ca", "1a", 0, 0, 0], ["Ca", "2d", "1/3", "2/3", 0.3379], ["As", "2d", "1/3", "2/3", 0.7732]], "relaxed_in": "r²SCAN+rVV10", "starting_structure": "a calculated one from the Alexandria database"}, "ground_state": {"method": "r²SCAN+rVV10", "program": "dft", "energy_above_hull_meV_per_atom": 22, "magnetic_order": "none"}, "notes_on_the_results": {"notes": ["The Born charges, as means over directions and each element's atoms, are 2.00 for Ca and −3.00 for As. A line's dipole needn't follow from the mean Born charges, since their principal values run from 1.56 to 2.49 for Ca.", "The remaining notes are on the crystal's structure and ground state.", "The crystal lies 22 meV per atom above another structure of this formula, one from our own calculations in space group Pnma."]}, "run_times": {"this_property": ["r²SCAN+rVV10 finite-difference Γ-point phonons with their ground state (5 atoms, 144 k-points): 17 s on 16 vCPUs (AMD EPYC).", "r²SCAN DFPT permittivity and Born charges with their ground state (5 atoms, 144 k-points, further k-points of its own for the field's response): 28 s on 4 vCPUs (AMD EPYC).", "Together these used 6.4 vCPU-minutes."]}}